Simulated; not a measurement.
{"series": "Guests put into the same voids of amorphous TaC, in which only the guest changes", "guest": "Na", "host": "amorphous TaC", "what": "One extra Na atom, put in turn into each cell's roomiest void and the roomiest that lies 4.5 Å or more from that, and the lowest way that was found out of the place in which it comes to rest. That can be the site of a host atom, which it has pushed away. These are single hops, often uphill or with neighbours moving too, and not a path across the film.", "method": "Plane-wave PAW DFT in our DFT code, in neutral cells at the host's own lattice, with a Gaussian smearing of 0.1 eV and no vibrational terms. r²SCAN relaxed the atoms to about 0.025 eV/Å, and ran climbing-image elastic bands to 0.06, at the one k-point (¼, ¼, ¼) and without the program's default test that a top has only one unstable direction. Its energies are single points with a search for lower electronic states, on a shifted 2×2×2 mesh, with a smooth cutoff centred on 510 eV, and are extrapolated to no smearing. PBEsol and RPBE have the same structures, scaled to the host's volume in that functional, with no relaxation or search of their own, so a very low barrier can come out negative. They start from r²SCAN's state, or for a foreign guest from V to Ni afresh, with a moment on it.", "search": "The learned potential PET-MAD-S 1.6 let the guest fall, up to six times, to any lower state that it found within 2 Å or behind a barrier under 0.3 eV. It then pulled it in up to 16 directions until it rested in a well 2 Å or more away, and relaxed up to six of those paths. r²SCAN ran up to four of the lowest. From r²SCAN's start, another learned potential then made bands to up to 32 points around the guest, and r²SCAN ran up to three of the lowest. Where r²SCAN met a lower start, both searches proposed again from there, for up to six rounds in all. r²SCAN's lowest band from the last start that moves the guest 1.8 Å or more is given, with any that ends in a well preferred.", "definitions": "The solution energy is the cell's with the guest, less the host's and that of an atom of the guest's element. Where the host relaxed to a lower state once the guest was taken out, that state is the reference (host_settled_by_eV). The barrier is the path's top over its start, and the top over the element is the sum of those two. Any settling of the glass along the path counts in its top and end. An element's reference is its crystal, relaxed in each functional: body-centred cubic Na. A rate is (kT/h) exp(−barrier/kT), with that prefactor assumed, for a guest that is already at the start. It ignores the hop back, and so is no rate of diffusion. Neighbours lie within 0.45 Å of the sum of the two covalent radii. Charges and volumes are Bader's, and are null where the program warned of unstable basins at or beside the guest, and for Be, whose charges proved erratic. Moments are Hirshfeld's, and in a host that is otherwise no magnet a small one on the cell alone may be an artefact. atoms_near lists those within 3.6 Å of the guest, by their x, y and z from it in Å. band is at the one k-point, and gives each image's distance of the guest from its start in Å, and its energy in eV. Of the other bands, an unfinished one was usually stopped as too high, so its top is no saddle, and one to no well ends under 0.05 eV below its top. band's_warnings are the program's own codes. estimated_change_at_a_relaxed_volume_eV comes from the pressures and the bulk modulus, and isn't included in any value.", "lab_check": "This missed its check. It rests on three loose measurements of Cu's activation energy, with a mark of 25% on average. The last probably includes the energy of solution, and our mean top over the element is 58% under it. We found no value that we could use for amorphous Ta–N, Ta–Si–N, Ti–Si–N, W–N or a carbide. In 32 scored cases in metallic glasses the same barrier was on average 53% off, and too low in all. So these single hops' barriers and rates shouldn't be taken for those of long-range diffusion. No solution energy was checked.", "known_errors": "Sites differ, so in nitrides and carbides a case's mean solution energy has a standard error of about 0.24 eV (34% of its typical size), and its mean barrier one of 0.23 eV (18%). In other hosts those are 0.16 eV (26%) and 0.18 eV (16%). A missed path leaves a barrier too high, and a missed site leaves a solution energy too high and usually its barrier too low. A settling of the glass that no run exposed counts as binding, and leaves a solution energy too low. The later rounds of the search lowered the first round's top by over 0.1 eV in 161 of 791 voids. In 5% of hops the motion across the top is chiefly the host's, so the barrier of the guest's own step may differ. In 15 cases, a search twice as hard from another seed moved 90 solution energies by a mean of 0.24 eV (31% of their mean size): 22 down and 14 up by over 0.1 eV, and at worst by 2.0. It moved 88 barriers by a mean of 0.29 eV (22% of their mean size): 22 down and 24 up by over 0.1 eV, and at worst by 2.5. It moved those 15 cases' mean barriers by a mean of 0.16 eV (12% of their mean size). Going from the one k-point to the mesh moved 1309 barriers of voids and vacancies by a mean of 0.05 eV (5% of their mean size), and a 3×3×3 mesh then moved 16 voids' barriers by a mean of 0.02 eV (1% of their mean size). VASP's r²SCAN, on the same structures, differed from 23 barriers by a mean of 0.005 eV (0.5% of their mean size). The test of a top's order left 13 voids' barriers unchanged, 12 of them in metallic glasses. Three more, in trial cells of nitrides, gave no comparison, as the repeat found a lower start. No larger cell was tried.", "the_host": {"cells": "3 periodic cells with no surface, chosen from four or five for a low energy and no strong Bragg peak, though so small a cell can be partly ordered or demixed. Learned potentials quenched them from the melt (NEP89, under 1 GPa, at about 800 K/ps; PET-MAD-S 1.6 at about 400 K/ps). The learned PET-MAD-S 1.6 annealed each briefly and kept whichever of 440 or more local disturbances, swaps of unlike atoms among them, lowered it, and r²SCAN relaxed it to about zero stress. Such a glass can still settle further, and a deposited film can be more porous, less pure or crystalline.", "atoms_in_a_cell": {"C": 56, "Ta": 56}, "in_r²SCAN_without_spin": {"density_g_cm3": 13.17, "one_cell's_rough_bulk_modulus_GPa": 240, "states_at_the_Fermi_level_per_eV_and_atom": 0.29, "mean_Bader_charges_e": {"C": -1.66, "Ta": 1.66}}}, "over_the_voids": {"solution_energy_eV": {"count": 6, "mean": {"PBEsol": 0.52, "RPBE": 0.91}, "r²SCAN's_range": [1.55], "r²SCAN's_standard_error": 0.35, "methods'_agreement_beyond_0.05_eV": {"on_each_member's_sign": {"agree": 6, "disagree": 0}, "on_each_pair's_order": {"agree": 14, "disagree": 0, "too_close_to_tell": 1}}}, "barrier_eV": {"count": 6, "mean": {"r²SCAN": 2.07, "RPBE": 2.0}, "r²SCAN's_range": [1.08, 3.47], "r²SCAN's_standard_error": 0.41, "methods'_agreement_beyond_0.05_eV": {"on_each_member's_sign": {"agree": 6, "disagree": 0}, "on_each_pair's_order": {"agree": 13, "disagree": 1, "too_close_to_tell": 1}}}, "top_over_the_element_eV": {"count": 6, "mean": {"r²SCAN": 2.7, "PBEsol": 2.73, "RPBE": 2.91}, "r²SCAN's_range": [4.48], "r²SCAN's_standard_error": 0.55, "methods'_agreement_beyond_0.05_eV": {"on_each_member's_sign": {"agree": 6, "disagree": 0}, "on_each_pair's_order": {"agree": 14, "disagree": 1}}}}, "voids": [{"cell": 1, "doubts": ["Some of these results are doubtful; see the notes after them."], "barrier_eV": {"PBEsol": 3.34, "RPBE": 2.98}, "end_over_start_eV": {"PBEsol": 2.5, "RPBE": 2.22}, "log10_of_the_hop's_rate_per_s": {"100 °C": {"r²SCAN": -28.1, "PBEsol": -32.3, "RPBE": -27.3, "spread": 5.0}, "400 °C": {"r²SCAN": -9.6, "PBEsol": -11.9, "RPBE": -9.1, "spread": 2.8}}, "host_settled_by_eV": {"r²SCAN": 1.7}, "in_r²SCAN": {"start's_distance_from_the_void_Å": 0.1, "at_the_start": {"neighbours": {"C": {"count": 4, "shortest_Å": 2.36, "mean_Å": 2.55}, "Ta": {"count": 9, "shortest_Å": 2.74, "mean_Å": 3.05}}, "charge_e": 0.75, "volume_Å³": 7.2, "moment_μB": 0.0}, "host_atoms_displaced_over_1_Å_at_the_start": {"C": 4}, "rise_in_the_cell's_pressure_on_insertion_GPa": 0.78, "estimated_change_at_a_relaxed_volume_eV": {"solution_energy": -0.04, "barrier": -0.23}, "at_the_top": {"neighbours": {"C": {"count": 2, "shortest_Å": 2.22, "mean_Å": 2.34}, "Ta": {"count": 8, "shortest_Å": 2.38, "mean_Å": 2.99}}, "charge_e": 0.7, "volume_Å³": 7.0, "moment_μB": 0.0}, "moving_most_across_the_top": "the guest", "at_the_end": {"neighbours": {"C": {"count": 3, "shortest_Å": 2.25, "mean_Å": 2.33}, "Ta": {"count": 10, "shortest_Å": 2.44, "mean_Å": 3.06}}, "charge_e": 0.72, "volume_Å³": 6.4, "moment_μB": 0.0}, "jump_Å": 4.23, "neighbours_left_behind": 10, "other_atoms_that_moved_over_1_Å": ["Ta 1.4"], "band": [[0.0, 0.0], [0.3, 0.2], [0.6, 0.04], [0.7, 0.8], [1.2, 1.01], [2.1, 2.35], [3.0, 3.17], [4.2, 2.43], [4.2, 2.58], [4.2, 2.62], [4.2, 2.4]], "other_bands'_tops_eV": ["3.33", "4.01 (unfinished)"], "moved_with_spin": false, "rise_in_the_cell's_pressure_from_start_to_top_GPa": 2.27}, "notes_on_the_results": {"doubts": ["The host settled by 1.7 eV around this guest, so its cell is no longer quite the one that other guests met."]}}, {"cell": 1, "doubts": ["Some of these results are doubtful; see the notes after them."], "barrier_eV": {"PBEsol": 2.43, "RPBE": 2.22}, "end_over_start_eV": {"PBEsol": 1.55, "RPBE": 1.49}, "log10_of_the_hop's_rate_per_s": {"100 °C": {"r²SCAN": -16.8, "PBEsol": -19.9, "RPBE": -17.0, "spread": 3.1}, "400 °C": {"r²SCAN": -3.3, "PBEsol": -5.0, "RPBE": -3.4, "spread": 1.7}}, "host_settled_by_eV": {"r²SCAN": 1.05}, "in_r²SCAN": {"start's_distance_from_the_void_Å": 0.2, "at_the_start": {"neighbours": {"C": {"count": 4, "shortest_Å": 2.38, "mean_Å": 2.57}, "Ta": {"count": 10, "shortest_Å": 2.68, "mean_Å": 3.11}}, "charge_e": 0.77, "volume_Å³": 7.0, "moment_μB": 0.0, "atoms_near": "C 1.04 1.51 1.52; C 0.21 -1.75 1.79; C 2.27 -0.72 -1.18; Ta 2.55 0.82 0.17; Ta -2.68 -0.10 0.33; C -1.93 1.95 -0.21; C 1.45 2.18 -1.35; C 0.41 -2.78 -0.91; Ta -0.87 -1.75 -2.36; Ta 1.31 0.48 -2.75; Ta 1.45 -0.26 2.72; Ta -1.73 1.23 -2.26; Ta 1.96 -2.38 0.60; Ta -1.15 -3.00 0.62; C -1.33 2.94 0.56; C -2.50 -2.11 -0.74; Ta -0.67 1.67 2.88; Ta -1.42 -1.18 3.07; C -2.70 0.61 2.29"}, "host_atoms_displaced_over_1_Å_at_the_start": {"C": 4, "Ta": 1}, "rise_in_the_cell's_pressure_on_insertion_GPa": 1.14, "estimated_change_at_a_relaxed_volume_eV": {"solution_energy": 0.04, "barrier": 0.0}, "at_the_top": {"neighbours": {"C": {"count": 4, "shortest_Å": 2.16, "mean_Å": 2.24}, "Ta": {"count": 10, "shortest_Å": 2.9, "mean_Å": 3.23}}, "charge_e": 0.78, "volume_Å³": 6.6, "moment_μB": 0.0}, "moving_most_across_the_top": "Ta, 2.9 Å from the guest", "at_the_end": {"neighbours": {"C": {"count": 4, "shortest_Å": 2.23, "mean_Å": 2.35}, "Ta": {"count": 9, "shortest_Å": 2.77, "mean_Å": 3.19}}, "charge_e": 0.79, "volume_Å³": 7.0, "moment_μB": 0.0}, "jump_Å": 3.37, "neighbours_left_behind": 11, "other_atoms_that_moved_over_1_Å": ["Ta 2.5"], "band": [[0.0, 0.0], [0.3, 0.16], [0.9, 0.53], [1.5, 0.91], [2.1, 1.35], [2.5, 1.8], [2.8, 2.18], [2.9, 1.96], [3.1, 1.87], [3.2, 1.78], [3.4, 1.69]], "moved_with_spin": false, "rise_in_the_cell's_pressure_from_start_to_top_GPa": 0.67}, "notes_on_the_results": {"doubts": ["The host settled by 1.1 eV around this guest, so its cell is no longer quite the one that other guests met."]}}, {"cell": 2, "solution_energy_eV": {"r²SCAN": 1.19, "PBEsol": 0.93, "RPBE": 1.48}, "barrier_eV": {"r²SCAN": 1.31, "PBEsol": 1.49, "RPBE": 1.2}, "top_over_the_element_eV": {"r²SCAN": 2.51, "PBEsol": 2.42, "RPBE": 2.68}, "end_over_start_eV": {"r²SCAN": 1.18, "PBEsol": 1.36, "RPBE": 1.04}, "log10_of_the_hop's_rate_per_s": {"100 °C": {"r²SCAN": -4.9, "PBEsol": -7.3, "RPBE": -3.3, "spread": 4.0}, "400 °C": {"r²SCAN": 3.3, "PBEsol": 2.0, "RPBE": 4.2, "spread": 2.2}}, "in_r²SCAN": {"start's_distance_from_the_void_Å": 0.3, "at_the_start": {"neighbours": {"C": {"count": 5, "shortest_Å": 2.25, "mean_Å": 2.43}, "Ta": {"count": 11, "shortest_Å": 2.69, "mean_Å": 3.05}}, "charge_e": 0.77, "volume_Å³": 6.3, "moment_μB": 0.0}, "host_atoms_displaced_over_1_Å_at_the_start": {}, "rise_in_the_cell's_pressure_on_insertion_GPa": 0.63, "estimated_change_at_a_relaxed_volume_eV": {"solution_energy": -0.01, "barrier": -0.08}, "at_the_top": {"neighbours": {"C": {"count": 5, "shortest_Å": 2.3, "mean_Å": 2.44}, "Ta": {"count": 11, "shortest_Å": 2.72, "mean_Å": 3.06}}, "charge_e": 0.77, "volume_Å³": 6.5, "moment_μB": 0.0}, "moving_most_across_the_top": "Ta, 3.1 Å from the guest", "at_the_end": {"neighbours": {"C": {"count": 4, "shortest_Å": 2.26, "mean_Å": 2.39}, "Ta": {"count": 10, "shortest_Å": 2.55, "mean_Å": 3.12}}, "charge_e": 0.79, "volume_Å³": 6.8, "moment_μB": 0.0}, "jump_Å": 2.82, "neighbours_left_behind": 10, "other_atoms_that_moved_over_1_Å": ["Ta 2.0"], "band": [[0.0, 0.0], [0.0, 0.23], [0.1, 0.63], [0.2, 1.2], [0.6, 1.12], [1.2, 1.12], [2.0, 1.12], [2.8, 1.02]], "other_bands'_tops_eV": ["1.31", "4.11 (unfinished)", "4.23 (unfinished)"], "moved_with_spin": false, "rise_in_the_cell's_pressure_from_start_to_top_GPa": 1.62}}, {"cell": 2, "solution_energy_eV": {"r²SCAN": 1.55, "PBEsol": 1.53, "RPBE": 1.84}, "barrier_eV": {"r²SCAN": 1.08, "PBEsol": 1.3, "RPBE": 1.03}, "top_over_the_element_eV": {"r²SCAN": 2.63, "PBEsol": 2.83, "RPBE": 2.86}, "end_over_start_eV": {"r²SCAN": -0.18, "PBEsol": -0.27, "RPBE": -0.16}, "log10_of_the_hop's_rate_per_s": {"100 °C": {"r²SCAN": -1.7, "PBEsol": -4.7, "RPBE": -1.0, "spread": 3.7}, "400 °C": {"r²SCAN": 5.1, "PBEsol": 3.4, "RPBE": 5.5, "spread": 2.1}}, "in_r²SCAN": {"start's_distance_from_the_void_Å": 2.3, "at_the_start": {"neighbours": {"C": {"count": 4, "shortest_Å": 2.21, "mean_Å": 2.34}, "Ta": {"count": 9, "shortest_Å": 2.7, "mean_Å": 2.95}}, "charge_e": 0.75, "volume_Å³": 6.3, "moment_μB": 0.0}, "host_atoms_displaced_over_1_Å_at_the_start": {}, "rise_in_the_cell's_pressure_on_insertion_GPa": 1.83, "estimated_change_at_a_relaxed_volume_eV": {"solution_energy": -0.06, "barrier": -0.13}, "at_the_top": {"neighbours": {"C": {"count": 4, "shortest_Å": 2.29, "mean_Å": 2.51}, "Ta": {"count": 8, "shortest_Å": 2.59, "mean_Å": 3.1}}, "charge_e": 0.78, "volume_Å³": 7.4, "moment_μB": 0.0}, "moving_most_across_the_top": "the guest", "at_the_end": {"neighbours": {"C": {"count": 5, "shortest_Å": 2.17, "mean_Å": 2.33}, "Ta": {"count": 12, "shortest_Å": 2.65, "mean_Å": 3.09}}, "charge_e": 0.77, "volume_Å³": 6.0, "moment_μB": 0.0}, "jump_Å": 3.68, "neighbours_left_behind": 8, "other_atoms_that_moved_over_1_Å": [], "band": [[0.0, 0.0], [0.2, 0.37], [0.3, 0.25], [0.7, 0.44], [1.7, 1.13], [2.7, 0.65], [3.1, 0.47], [3.1, 0.83], [3.4, 0.73], [3.6, 0.36], [3.7, -0.01]], "other_bands'_tops_eV": ["1.13", "4.52 (unfinished)", "4.76 (unfinished)"], "moved_with_spin": false, "rise_in_the_cell's_pressure_from_start_to_top_GPa": 1.5}}, {"cell": 3, "log10_of_the_hop's_rate_per_s": {"100 °C": {"r²SCAN": -5.3, "PBEsol": -4.3, "RPBE": -4.4, "spread": 1.0}, "400 °C": {"r²SCAN": 3.1, "PBEsol": 3.6, "RPBE": 3.5, "spread": 0.5}}, "host_settled_by_eV": {"r²SCAN": 0.15}, "in_r²SCAN": {"start's_distance_from_the_void_Å": 0.3, "at_the_start": {"neighbours": {"C": {"count": 5, "shortest_Å": 2.42, "mean_Å": 2.54}, "Ta": {"count": 11, "shortest_Å": 3.02, "mean_Å": 3.27}}, "charge_e": 0.81, "volume_Å³": 7.4, "moment_μB": 0.0}, "host_atoms_displaced_over_1_Å_at_the_start": {"C": 3}, "rise_in_the_cell's_pressure_on_insertion_GPa": 0.69, "estimated_change_at_a_relaxed_volume_eV": {"solution_energy": -0.03, "barrier": -0.06}, "at_the_top": {"neighbours": {"C": {"count": 4, "shortest_Å": 2.14, "mean_Å": 2.33}, "Ta": {"count": 7, "shortest_Å": 2.64, "mean_Å": 3.11}}, "charge_e": 0.8, "volume_Å³": 7.4, "moment_μB": 0.0}, "moving_most_across_the_top": "the guest", "at_the_end": {"neighbours": {"C": {"count": 6, "shortest_Å": 2.24, "mean_Å": 2.45}, "Ta": {"count": 10, "shortest_Å": 2.78, "mean_Å": 3.18}}, "charge_e": 0.8, "volume_Å³": 6.8, "moment_μB": 0.0}, "jump_Å": 2.91, "neighbours_left_behind": 11, "other_atoms_that_moved_over_1_Å": ["C 1.1"], "band": [[0.0, 0.0], [0.0, 0.12], [0.0, 0.21], [0.0, 0.26], [0.1, 0.18], [0.2, 0.12], [0.9, 0.61], [1.4, 1.07], [2.0, 1.26], [2.4, 1.13], [2.9, 0.94]], "other_bands'_tops_eV": ["1.26", "3.25 (unfinished)", "3.25 (unfinished)"], "moved_with_spin": false, "rise_in_the_cell's_pressure_from_start_to_top_GPa": 0.83}}, {"cell": 3, "solution_energy_eV": {"r²SCAN": 1.02, "PBEsol": 0.97, "RPBE": 1.31}, "barrier_eV": {"r²SCAN": 3.47, "PBEsol": 3.44, "RPBE": 3.33}, "top_over_the_element_eV": {"r²SCAN": 4.48, "PBEsol": 4.41, "RPBE": 4.63}, "end_over_start_eV": {"r²SCAN": 1.47, "PBEsol": 1.35, "RPBE": 1.23}, "log10_of_the_hop's_rate_per_s": {"100 °C": {"r²SCAN": -33.9, "PBEsol": -33.5, "RPBE": -32.0, "spread": 1.9}, "400 °C": {"r²SCAN": -12.8, "PBEsol": -12.6, "RPBE": -11.7, "spread": 1.1}}, "in_r²SCAN": {"start's_distance_from_the_void_Å": 0.4, "at_the_start": {"neighbours": {"C": {"count": 5, "shortest_Å": 2.25, "mean_Å": 2.34}, "Ta": {"count": 8, "shortest_Å": 2.73, "mean_Å": 2.99}}, "charge_e": 0.76, "volume_Å³": 6.3, "moment_μB": 0.0}, "host_atoms_displaced_over_1_Å_at_the_start": {}, "rise_in_the_cell's_pressure_on_insertion_GPa": 1.34, "estimated_change_at_a_relaxed_volume_eV": {"solution_energy": -0.04, "barrier": -0.08}, "at_the_top": {"neighbours": {"C": {"count": 4, "shortest_Å": 1.96, "mean_Å": 2.01}, "Ta": {"count": 9, "shortest_Å": 2.54, "mean_Å": 3.16}}, "charge_e": 0.76, "volume_Å³": 6.0, "moment_μB": 0.0, "atoms_near": "C -1.96 -0.09 -0.06; C 1.87 0.51 -0.50; C 1.87 -0.44 0.66; C -1.48 -1.03 0.98; Ta 0.52 2.27 -1.03; Ta 0.62 -1.99 1.68; Ta -1.70 0.28 -2.12; C 0.29 -1.92 -2.22; C -0.16 -0.73 -2.96; Ta 2.34 -1.65 -1.18; Ta -2.68 1.60 1.01; Ta 2.76 1.59 1.03; Ta -0.49 -3.29 -0.64; C -1.19 3.19 0.11; C -0.88 2.19 -2.69"}, "moving_most_across_the_top": "the guest", "at_the_end": {"neighbours": {"C": {"count": 6, "shortest_Å": 2.19, "mean_Å": 2.53}, "Ta": {"count": 10, "shortest_Å": 2.64, "mean_Å": 3.19}}, "charge_e": 0.78, "volume_Å³": 6.8, "moment_μB": 0.0}, "jump_Å": 3.54, "neighbours_left_behind": 8, "other_atoms_that_moved_over_1_Å": ["C 1.9"], "band": [[0.0, 0.0], [0.3, 0.36], [1.0, 2.08], [1.7, 3.43], [2.4, 2.38], [2.7, 1.76], [2.8, 1.88], [2.9, 2.01], [3.1, 1.51], [3.3, 1.69], [3.5, 1.47]], "other_bands'_tops_eV": ["3.43"], "proposed_paths_that_gave_no_band": 1, "moved_with_spin": false, "rise_in_the_cell's_pressure_from_start_to_top_GPa": 1.08}}], "run_times": ["a search for paths on the learned potential PET-MAD-S 1.6 (113 atoms): 2,727 s on 16 vCPUs (Intel Xeon).", "r²SCAN relaxations and elastic bands in our DFT code, for a guest in a void, 13 runs (113 atoms): 31 to 163 s each on one H100.", "searches for saddles and their ends with a learned potential, and not DFT, 7 runs (113 atoms): 8 to 116 s each on one shared H100.", "searches for lower electronic states, and single points in r²SCAN, PBEsol and RPBE, in our DFT code, 10 runs (112 to 113 atoms): 33 to 108 s each on one H100.", "a search for paths on the learned potential PET-MAD-S 1.6 (113 atoms): 3,325 s on 4 vCPUs (AMD EPYC).", "r²SCAN relaxation of an element's crystal in our DFT code (1 atoms): 8 s on 8 vCPUs (AMD EPYC).", "PBEsol relaxation of an element's crystal in our DFT code (1 atoms): 6 s on 8 vCPUs (AMD EPYC).", "RPBE relaxation of an element's crystal in our DFT code (1 atoms): 7 s on 8 vCPUs (AMD EPYC).", "searches for lower electronic states, and single points in r²SCAN, PBEsol and RPBE, in our DFT code, 2 runs (112 atoms): 33 to 38 s each on one H200."]}